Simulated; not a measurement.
{"formula": "ReSbO2F8", "space_group": "P2_1/c", "property": "refractive index and optical absorption", "method": {"name": "r²SCAN+rVV10 by independent particles, moved to HSE06's gap, without excitons, local fields, phonons or spin–orbit coupling", "program": "dft", "known_error": "In our tests on 54 crystals with direct gaps over 1.2 eV, it missed the refractive index measured below the gap by 3% on average, while Abbe numbers were about a quarter too high, and absorption near the edge was often only half the measured."}, "notes": ["Local fields would lower the index and the absorption most for light polarised perpendicular to its chains. If p, d or f levels of Re and Sb form a band edge, spin–orbit coupling mixes them, which can brighten a weak or forbidden transition, though not one that parity forbids, and can shrink the spread between polarisations.", "The onsets share the error of HSE06's gap. In our tests on 35 oxides of early transition metals to which it gave over 4 eV, HSE06's gap was always wider than the measured one, mostly an edge of absorption, by 1.0 eV on average.", "The remaining notes are on the crystal's structure and ground state.", "The gap of a halide in r²SCAN+rVV10 is typically 25 to 35% too narrow, by our tests.", "With spin–orbit coupling a gap in r²SCAN+rVV10 is usually too narrow, so it needn't be nearer the real one than the gap without."], "caution": "Some of these results are doubtful; see the notes after them.", "values": {"refractive_index_at_long_wavelengths": 1.68, "electronic_permittivity": 2.81, "refractive_index_at_589_nm": 1.7, "refractive_index_at_589_nm_by_polarisation": {"nearly perpendicular to the bc plane": 1.65, "at 3° from c": 1.69, "along b": 1.77}, "birefringence_at_long_wavelengths": 0.11, "birefringence_at_589_nm": 0.122, "abbe_number": 38, "onset_of_direct_absorption_at_1_per_μm_eV": 5.65, "onset_above_band_gap_eV": 0.02, "onset_of_direct_absorption_at_10_per_μm_eV": 5.78, "direct_absorption_at_589_nm_per_μm": 0, "efficiency_of_an_ideal_solar_cell_0.5_μm_thick_by_direct_absorption_percent": 0.0}, "structure": {"cell": {"a": 5.381, "b": 9.828, "c": 12.242, "beta": 98.64}, "sites": [["Re", "4e", 0.3441, 0.2387, 0.2227], ["Sb", "2a", 0, 0, 0], ["Sb", "2c", 0, 0, 0.5], ["O", "4e", 0.4121, 0.1731, 0.8395], ["O", "4e", 0.4979, 0.0926, 0.2503], ["F", "4e", 0.0237, 0.1852, 0.2352], ["F", "4e", 0.0803, 0.5804, 0.6396], ["F", "4e", 0.1101, 0.0949, 0.6413], ["F", "4e", 0.1912, 0.6516, 0.0509], ["F", "4e", 0.2013, 0.1603, 0.0552], ["F", "4e", 0.2711, 0.0729, 0.4407], ["F", "4e", 0.2829, 0.5786, 0.4551], ["F", "4e", 0.4472, 0.6784, 0.861]], "relaxed_in": "r²SCAN+rVV10", "starting_structure": "a measured one from the Crystallography Open Database"}, "ground_state": {"method": "r²SCAN+rVV10", "program": "dft", "energy_above_hull_meV_per_atom": 0, "magnetic_order": "none"}, "notes_on_the_results": {"notes": ["Every transition is moved up by 1.22 eV, which makes the least direct gap 5.64 eV, as in HSE06. That is also its band gap, to within 0.02 eV.", "The transition across r²SCAN+rVV10's least direct gap, at Γ, is weak: its Kane energy 2|p|²/m is 0.06 eV, as a mean over polarisations. That is summed over the 2 transitions within about 0.03 eV of the lowest. The first transition at that point whose mean Kane energy is 1 eV or more lies 0.30 eV higher.", "Some polarisation reaches 1 per μm at 5.64 eV, and at 6.02 eV all of them do, a spread of 0.38 eV. The first polarisation lies along b and the last at 29° from a, 90° apart.", "Up to 13 eV, the mean ε₂, smoothed by 0.1 eV, has 6 peaks, of which the lowest in energy and the most prominent are 3.4 at 6.1 eV, 3.8 at 6.7 eV, 3.0 at 8.0 eV and 4.0 at 11.2 eV.", "Spin–orbit coupling, which is left out, narrows the least direct gap by 0.15 eV, and may move the onsets by as much.", "The remaining notes are on the crystal's structure and ground state.", "Its volume ends 5% smaller than in the measured structure from which it began. The calculation leaves out thermal and zero-point expansion.", "The ground state's band edges weren't searched for again with spin–orbit coupling, so its gap with that may be too wide."]}, "run_times": {"this_property": ["HSE06 single point with band energies (48 atoms, 12 k-points, bands at 7 k-points): 37 s on 32 vCPUs (AMD EPYC).", "r²SCAN+rVV10 single point with independent-particle optics (48 atoms, 36 k-points, 18-point k-mesh for the optics, 355 bands, k·p interpolation between the k-points): 78 s on 16 vCPUs (AMD EPYC).", "r²SCAN+rVV10 single point with independent-particle optics (48 atoms, 36 k-points, 1 k-point for the optics, 101 empty bands): 46 s on 16 vCPUs (AMD EPYC).", "Together these used 53 vCPU-minutes."]}}